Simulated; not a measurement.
{"formula": "SrCaO2", "space_group": "R-3m", "property": "effective masses", "method": {"name": "r²SCAN without spin–orbit coupling or phonons, as the bare bands' conductivity masses, averaged over each edge's carriers at 300 K", "program": "The DFT code and BoltzTraP2 26.3.1", "known_error": "In our tests against HSE06 with spin–orbit coupling, r²SCAN's mean masses were 8% off for the electrons of 12 semiconductors and 13% off for the holes of nine, which were mostly too light."}, "notes": ["A carrier's mass is the harmonic mean over directions.", "The distance to the next band is the least at one k-point, among the states within 0.1 eV of the edge.", "Coordinates of k are in the reciprocal axes of the conventional cell.", "The remaining notes are on the crystal's structure and ground state.", "The gap in r²SCAN is typically 20 to 30% too narrow, by our tests."], "caution": "The crystal's structure or ground state is in some doubt; see the notes after the results.", "values": {"electron_mass_mₑ": 0.55, "electron_masses_by_direction_mₑ": {"in the ab plane": 0.54, "along c": 0.56}, "electron_density_of_states_mass_mₑ": 1.3, "effective_density_of_conduction_states_at_300_K_per_cm3": 3.6e+19, "conduction_bottom_at": "zone-boundary point k = (0, 0.5, 1)", "distance_to_the_next_conduction_band_eV": 3.32, "hole_mass_mₑ": 1.5, "hole_masses_by_direction_mₑ": {"in the ab plane": 1.4, "along c": 1.6}, "hole_density_of_states_mass_mₑ": 2.8, "effective_density_of_valence_states_at_300_K_per_cm3": 1.2e+20, "valence_top_at": "Γ", "distance_to_the_next_valence_band_eV": 0.0}, "structure": {"cell": {"a": 3.517, "c": 17.289}, "sites": [["Sr", "3a", 0, 0, 0], ["Ca", "3b", 0, 0, 0.5], ["O", "6c", 0, 0, 0.2451]], "relaxed_in": "r²SCAN", "starting_structure": "a calculated one from the Alexandria database"}, "ground_state": {"method": "r²SCAN", "program": "dft", "energy_above_hull_meV_per_atom": 28, "magnetic_order": "none"}, "notes_on_the_results": {"notes": ["The remaining notes are on the crystal's structure and ground state.", "Learned potentials relaxed some other structures of this formula and put them higher, and DFT didn't calculate them, so one may still be lower."]}, "run_times": {"this_property": ["r²SCAN single point with band energies, 5 runs (4 atoms, 196 k-points): from 2 s (bands at 98 k-points) to 3 s (bands at 320 k-points) on 4 vCPUs (AMD EPYC), summing to 14 s.", "BoltzTraP2, band interpolation and Boltzmann transport (4 atoms, 4 bands, 607 irreducible k-points): 11 s on 4 vCPUs (AMD EPYC).", "Together these used 1.7 vCPU-minutes."]}}